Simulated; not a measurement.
{"title": "Ga(C₂H₅)₃(g) → Ga(C₂H₅)₂* + C₂H₅*, at whichever two nearby dimer atoms give the lowest path (bare Ge and bare Ge) on Ge(001)-2×1", "sort": "dissociative adsorption", "process": "epitaxy on Ge from the vapour, or its doping, pretreatment or contamination", "equation": "Ga(C₂H₅)₃(g) → Ga(C₂H₅)₂* + C₂H₅*", "surface": "Ge(001)-2×1: rows of dimers, eight to a cell. It is clean. The site is whichever two nearby dimer atoms give the lowest path (Ge and Ge), which are bare. In the equation, * marks a group on the surface.", "molecules": ["triethylgallium"], "series": [{"series": "dissociative adsorption, as the reaction changes (crystal: Ge; face: (001)-2×1; cover of the other sites: none; at whichever two nearby dimer atoms give the lowest path (bare Ge and bare Ge))", "what_changes": "the reaction", "here": "Ga(C₂H₅)₃(g) → Ga(C₂H₅)₂* + C₂H₅*"}, {"series": "dissociative adsorption, as the crystal changes (reaction: Ga(C₂H₅)₃(g) → Ga(C₂H₅)₂* + C₂H₅*; face: (001)-2×1; cover of the other sites: none; site: whichever two nearby dimer atoms give the lowest path)", "what_changes": "the crystal", "here": "Ge, at whichever two nearby dimer atoms give the lowest path (bare Ge and bare Ge)"}], "method": {"slab": "The slab has 7 atomic layers, and was built at the bulk's r²SCAN+rVV10 lattice constants. Its lowest two layers are held, as is the underside's ending of H. The top's reconstruction and cover were chosen, and weren't tested against others. For this record DFT relaxed all but the 64 held atoms of the slab's 144 (Ge₁₁₂H₃₂), in a periodic cell of 16.00 by 16.00 Å at 90° (2.56 nm²) that is 30 Å high.", "dft": "Plane-wave PAW DFT in our DFT code, with a cutoff of 510 eV (around which the plane waves fade out), the single k-point (0.25, 0.25), Gaussian smearing of 0.02 eV and a dipole correction. Each gas is one molecule in a box, at the same cutoff. Structures were converged on r²SCAN+rVV10's own forces, to 0.03 eV/Å unless a doubt says otherwise, by our optimiser, in which a learned potential only chooses the next point. Each energy is then a single point with a search for lower electronic states, magnetic ones included. The values in HSE06-D3(BJ), rev-vdW-DF2 and RPBE are such single points on r²SCAN+rVV10's structures, and not those methods' own minima or saddles. RPBE has no dispersion term, so can put a state that dispersion binds, as it does a large adsorbed molecule, far too high. The values on a finer k-mesh are single points on the same structures. VASP 6.6.1 repeated r²SCAN+rVV10's single points, with its own PAW datasets and a cutoff of 600 eV.", "search": "Paths were searched with the potential PET-MAD (PET-MAD-S 1.6, learned from r²SCAN without spin), with D3(BJ) added. From 10 choices of reacting atoms it relaxed 144 poses with the bonds half made, tried to climb from 18 of them to saddles, and drove the bonds from 10 other starts, and found 10 paths, repeats included. The choices were of these sorts: the two halves go to the two atoms of one dimer; the two halves go to neighbouring atoms of two dimers in one row; the two halves go to facing atoms of two dimer rows; the two halves go to opposite ends of two neighbouring dimers. One of the lowest paths was then tried in DFT. A lower path, or another reaction altogether, may exist. Any barrier between the gas and the path's start wasn't searched for in DFT."}, "known_errors": ["This sort of step missed our check against measurements. Against 3 measured activation energies of hydrides' and HCl's sticking on Si(001) and Ge(001), with zero-point terms added and the lowest of our mechanisms for each, r²SCAN+rVV10 was off by 0.33 eV on average (98% of their mean size), and too low in each. On the same structures the error was 0.26 eV (77%) in HSE06-D3(BJ), 0.21 eV (62%) in rev-vdW-DF2, 0.19 eV (57%) in RPBE. An apparent activation energy of sticking is only a rough measure of the saddle's energy from the gas.", "In 94 random steps of this kind, a second search with two to four times the tries found a path more than 0.1 eV lower, or one with no barrier, in 6, where barriers averaged 1.0 eV. Six slower ones hadn't ended, and neither search can find a mechanism that wasn't among its routes.", "On our structures, mostly of non-metals, VASP's single points repeated 133 of r²SCAN+rVV10's barriers to 0.008 eV on average (1% of their mean size), and 159 reaction energies to 0.012 eV (1%). A finer k-mesh moved such values by under 0.01 eV on average (under 1%), and by 0.17 eV at most.", "Energies are electronic ones, extrapolated to no smearing, with no zero-point, thermal or entropy terms and no spin–orbit coupling. They hold for this slab and coverage, and the slab's size wasn't varied for this case."], "reacting_bonds": {"site_and_mechanism": "the two halves go to the two atoms of one dimer", "bonds_to_form": ["Ga145–Ge12", "C146–Ge11"], "bonds_to_break": ["Ga145–C146"]}, "outcome": "No barrier was found along this path. DFT followed it downhill to the reacted state. It starts 0.34 eV below the reactants apart, with the gas's nearest atom 3.3 Å from one of the surface's. The gas can also stay whole, as the adsorbed complex, and the barrier from that is unknown.", "values": [{"quantity": "barrier from the path's start to its end", "definition": "No saddle was found, in r²SCAN+rVV10. The other methods didn't test that.", "eV": {"r²SCAN+rVV10": 0.0}}, {"quantity": "adsorption energy", "definition": "The energy of the adsorbed complex less that of the reactants apart. It's negative where the gas binds, before it reacts. Only places near the reacting sites were searched.", "eV": {"r²SCAN+rVV10": -1.24, "HSE06-D3(BJ)": -1.36, "rev-vdW-DF2": -1.04, "RPBE": 0.12, "r²SCAN+rVV10 on a finer k-mesh": -1.25, "r²SCAN+rVV10 in VASP": -1.27}, "agreement": "The slab's 3 methods with dispersion agree on the sign, and span 0.32 eV, or 26% of r²SCAN+rVV10's value. RPBE, without dispersion, has the opposite sign to r²SCAN+rVV10."}, {"quantity": "reaction energy", "definition": "The energy of the path's end less that of the reactants apart. It's negative where the step releases energy. The product is the minimum in which this path ends, and may not be the lowest.", "eV": {"r²SCAN+rVV10": -2.38, "HSE06-D3(BJ)": -2.5, "rev-vdW-DF2": -1.96, "RPBE": -1.03, "r²SCAN+rVV10 on a finer k-mesh": -2.38, "r²SCAN+rVV10 in VASP": -2.41}, "agreement": "The slab's 3 methods with dispersion agree on the sign, and span 0.54 eV, or 23% of r²SCAN+rVV10's value. RPBE, without dispersion, has the same sign as r²SCAN+rVV10."}, {"quantity": "reaction energy to the lowest product found", "definition": "The same equation's energy, to the lowest product of a separate search over sites and conformers, which a learned potential proposed and DFT relaxed. No path to that product was calculated. This case's series take this value. Its route or site, before it relaxed: the two halves go to opposite ends of two neighbouring dimers. In it Ge12 is bonded to Ge11, Ge28, Ge24 and Ga145; Ge15 is bonded to C146, Ge27, Ge31 and Ge16; Ga145 is bonded to C160, C153, Ge16 and Ge12; C146 is bonded to H152, H151, C147 and Ge15. It's the lower of the two in r²SCAN+rVV10, but in RPBE the product of the plain reaction energy lies lower.", "eV": {"r²SCAN+rVV10": -2.5, "HSE06-D3(BJ)": -2.55, "rev-vdW-DF2": -2.05, "RPBE": -0.82, "r²SCAN+rVV10 on a finer k-mesh": -2.5, "r²SCAN+rVV10 in VASP": -2.53}, "agreement": "The slab's 3 methods with dispersion agree on the sign, and span 0.50 eV, or 20% of r²SCAN+rVV10's value. RPBE, without dispersion, has the same sign as r²SCAN+rVV10."}], "states": {"about": "All of these are r²SCAN+rVV10's, unless a key names another method. An atom's number is its place in the cell, and a bonded neighbour is any atom within about 1.3 times the sum of the covalent radii, which at a saddle can be a mere contact. Energies count from the surface before the step, with any arriving gas far away. Bader's charges are left out where their basins were doubtful, and on a slab with covalent bonds between like atoms, where their signs can mislead. Löwdin's are on another scale, and are too positive by the electrons that their orbitals miss, as their mean shows. A slab's gap and edges are those of the whole thin slab at its k-points, surface states and underside included, so they aren't the material's own. Those points omit Γ, so they can overstate even the slab's gap, and serve only to compare states. Where a molecule has no bound empty level, its LUMO is a state of its box. The dipole is the whole cell's, and is positive where its positive end is on top.", "in_order": [{"state": "the surface before the step", "is": "a minimum", "bonded_neighbours_Å": {"Ge11": "Ge27 2.44, Ge23 2.44, Ge12 2.53", "Ge12": "Ge24 2.53, Ge28 2.53, Ge11 2.53"}, "loewdin_charges_e": {"Ge11": 0.2, "Ge12": -0.09, "mean of all atoms": 0.03}, "gap_eV": {"r²SCAN+rVV10": 0.72, "HSE06-D3(BJ)": 1.07}, "band_edges_from_the_vacuum_eV": {"r²SCAN+rVV10": {"highest_filled": -5.14, "lowest_empty": -4.41}, "HSE06-D3(BJ)": {"highest_filled": -5.23, "lowest_empty": -4.15}}, "dipole_e_Å": -0.1}, {"state": "the arriving gas", "is": "a molecule of GaC₆H₁₅", "lengths_Å": {"Ga145–C146": 1.97}, "bonded_neighbours_Å": {"Ga145": "C153 1.97, C146 1.97, C160 1.97", "C146": "H151 1.09, H152 1.10, C147 1.53, Ga145 1.97"}, "loewdin_charges_e": {"Ga145": 0.89, "C146": -0.57, "mean of all atoms": 0.03}, "homo_lumo_gap_eV": {"r²SCAN+rVV10": 4.66, "HSE06-D3(BJ)": 5.38}}, {"state": "the adsorbed complex", "is": "a minimum off the path, the lowest that was found with the gas whole, which may lie at another site", "energy_eV": -1.24, "lengths_Å": {"Ga145–C146": 2.01, "Ga145–Ge10": 2.61, "H158–Ge6": 2.16}, "bonded_neighbours_Å": {"Ge6": "Ge22 2.45, Ge18 2.46, Ge5 2.58", "Ge10": "Ge26 2.49, Ge22 2.49, Ge9 2.50, Ga145 2.61", "Ga145": "C160 1.99, C146 2.01, C153 2.05, Ge10 2.61", "C146": "H151 1.10, H152 1.10, C147 1.53, Ga145 2.01", "H158": "C153 1.11"}, "loewdin_charges_e": {"Ge6": 0.22, "Ge10": -0.05, "Ga145": 0.6, "C146": -0.52, "H158": 0.17, "mean of all atoms": 0.03}, "gap_eV": {"r²SCAN+rVV10": 0.77, "HSE06-D3(BJ)": 1.12}, "dipole_e_Å": -0.05, "other_bonds_since_the_reactants": "Ge10–Ga145 formed"}, {"state": "the path's start", "is": "no minimum, but the point from which DFT's free relaxation began, as the potential's search placed it", "energy_eV": -0.34, "lengths_Å": {"Ga145–Ge12": 4.09, "C146–Ge11": 3.75, "Ga145–C146": 1.98}}, {"state": "the path's end", "is": "a minimum", "energy_eV": -2.38, "lengths_Å": {"Ga145–Ge12": 2.43, "C146–Ge11": 1.99, "Ga145–C146": 4.26}, "bonded_neighbours_Å": {"Ge11": "C146 1.99, Ge27 2.47, Ge23 2.47, Ge12 2.52", "Ge12": "Ga145 2.43, Ge28 2.46, Ge24 2.46, Ge11 2.52", "Ga145": "C153 1.97, C160 1.97, Ge12 2.43", "C146": "H151 1.09, H152 1.09, C147 1.52, Ge11 1.99"}, "loewdin_charges_e": {"Ge11": 0.27, "Ge12": -0.08, "Ga145": 0.64, "C146": -0.46, "mean of all atoms": 0.03}, "gap_eV": {"r²SCAN+rVV10": 0.72, "HSE06-D3(BJ)": 1.08}, "dipole_e_Å": 0.36}]}, "structures": {"about": "Positions in Å of the reacting groups and the atoms that hold them, with the vacuum along +z. The slab is periodic in its plane, so two bonded atoms may be printed a cell apart. The minima and saddles are r²SCAN+rVV10's.", "the path's start": "Ge11 8.95 8.00 14.95; Ge12 11.35 8.00 15.78; Ge23 8.08 5.87 14.14; Ge24 11.90 6.14 14.15; Ge27 8.08 10.13 14.14; Ge28 11.90 9.87 14.15; Ga145 9.25 7.83 19.28; C146 7.48 7.85 18.39; C147 6.43 7.76 19.52; H148 5.41 7.73 19.13; H149 6.57 6.87 20.13; H150 6.49 8.62 20.19; H151 7.32 8.77 17.82; H152 7.36 7.00 17.72; C153 9.99 9.52 20.00; C154 9.54 9.73 21.46; H155 9.94 10.66 21.87; H156 8.46 9.78 21.55; H157 9.88 8.92 22.11; H158 11.09 9.49 19.96; H159 9.67 10.36 19.39; C160 10.05 6.10 19.79; C161 10.71 6.10 21.18; H162 11.21 5.15 21.39; H163 11.45 6.89 21.27; H164 9.97 6.26 21.97; H165 9.28 5.32 19.73; H166 10.79 5.86 19.02", "the path's end": "Ge11 8.71 8.00 15.33; Ge12 11.23 8.00 15.38; Ge23 8.13 5.93 14.13; Ge24 11.88 6.06 14.02; Ge27 8.13 10.07 14.13; Ge28 11.89 9.96 14.05; Ga145 12.27 7.62 17.55; C146 8.03 7.98 17.21; C147 9.00 7.43 18.24; H148 8.54 7.34 19.22; H149 9.37 6.43 17.96; H150 9.87 8.09 18.35; H151 7.74 9.01 17.45; H152 7.12 7.38 17.18; C153 12.67 9.13 18.74; C154 12.23 10.50 18.21; H155 12.44 11.30 18.93; H156 12.75 10.75 17.28; H157 11.16 10.52 18.00; H158 12.21 8.92 19.71; H159 13.75 9.12 18.92; C160 12.69 5.73 17.91; C161 13.26 5.44 19.30; H162 13.49 4.38 19.43; H163 14.18 5.99 19.48; H164 12.55 5.71 20.09; H165 11.77 5.15 17.73; H166 13.39 5.42 17.13"}, "run_times": ["relaxations with the learned potential PET-MAD and D3(BJ) (144 atoms): 27 s on 8 vCPUs (AMD EPYC).", "r²SCAN+rVV10 relaxation in our DFT code, with the learned potential PET-MAD choosing the steps, 8 runs (144 to 166 atoms): 76 to 1,627 s each on 16 vCPUs (AMD EPYC, Intel Xeon).", "r²SCAN+rVV10 single point in our DFT code, with a search for lower electronic states, 10 runs (144 to 166 atoms): 153 to 1,304 s each on 16 vCPUs (AMD EPYC, Intel Xeon, Intel Xeon 6975P-C).", "search for the step's paths with the learned potential PET-MAD and D3(BJ) (166 atoms): 2,866 s on 16 vCPUs (AMD EPYC).", "r²SCAN+rVV10 relaxation of a molecule in our DFT code, with the learned potential PET-MAD choosing the steps (22 atoms): 70 s on 8 vCPUs (AMD EPYC).", "r²SCAN+rVV10 single point of a molecule in our DFT code, with a search for lower electronic states, 2 runs (22 atoms): 33 to 147 s each on 8 vCPUs (AMD EPYC, Intel Xeon).", "r²SCAN+rVV10 search for saddles and their ends in our DFT code, with the learned potential PET-MAD choosing the steps (166 atoms): 1,731 s on 16 vCPUs (Intel Xeon).", "rev-vdW-DF2 single point of a molecule in our DFT code, with a search for lower electronic states (22 atoms): 21 s on 8 vCPUs (AMD EPYC).", "RPBE single point of a molecule in our DFT code, with a search for lower electronic states (22 atoms): 14 s on 8 vCPUs (AMD EPYC).", "HSE06-D3(BJ) single point of a molecule in our DFT code, with a search for lower electronic states (22 atoms): 16 s on one H200.", "rev-vdW-DF2 single point in our DFT code, with a search for lower electronic states, 2 runs (144 to 166 atoms): 166 to 559 s each on 16 vCPUs (AMD EPYC, Intel Xeon).", "RPBE single point in our DFT code, with a search for lower electronic states, 2 runs (144 to 166 atoms): 261 to 356 s each on 16 vCPUs (Intel Xeon).", "HSE06-D3(BJ) single point in our DFT code, with a search for lower electronic states, 2 runs (144 to 166 atoms): 40 to 47 s each on one H100.", "r²SCAN+rVV10 single point in our DFT code, with a search for lower electronic states (144 atoms): 606 s on 60 vCPUs (AMD EPYC).", "rev-vdW-DF2 single points on 2 structures in our DFT code, with a search for lower electronic states (166 atoms): 591 s on 16 vCPUs (AMD EPYC).", "RPBE single points on 2 structures in our DFT code, with a search for lower electronic states (166 atoms): 663 s on 16 vCPUs (AMD EPYC).", "HSE06-D3(BJ) single points on 2 structures in our DFT code, with a search for lower electronic states (166 atoms): 2,337 s on 32 vCPUs (AMD EPYC).", "a run of our DFT code that needed more memory, 2 runs (166 atoms): 1,084 to 2,356 s each on 60 vCPUs (AMD EPYC).", "r²SCAN+rVV10 single points on 2 structures in our DFT code, with a search for lower electronic states (166 atoms): 2,326 s on 32 vCPUs (AMD EPYC).", "r²SCAN+rVV10 force constants by finite differences in our DFT code, 3 runs (144 to 166 atoms): 1,108 to 8,651 s each on 16 vCPUs (AMD EPYC, Intel Xeon).", "r²SCAN+rVV10 force constants by finite differences in our DFT code (22 atoms): 732 s on 8 vCPUs (AMD EPYC).", "search for the lowest product with the learned potential PET-MAD and D3(BJ) (166 atoms): 964 s on 16 vCPUs (AMD EPYC).", "r²SCAN+rVV10 single point in our DFT code, with a search for lower electronic states (166 atoms): 1,009 s on 32 vCPUs (AMD EPYC)."]}